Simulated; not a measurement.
{"formula": "Cs2AgGeCl5", "space_group": "Cmc2_1", "property": "orbital make-up of the electronic states", "method": {"name": "r²SCAN+rVV10, with Löwdin's projections of the states", "program": "our DFT code", "known_error": "In our tests on 61 crystals, our DFT code and VASP agreed within 0.05 eV on a centre and 1 point on a share nine times in ten, but another choice of orbitals often changes a share by 10 to 60% of itself, and typically moves a centre by 0.1 eV, or by 0.3 for an early metal's d and 0.7 for a metal's p."}, "notes": ["Our DFT code projects the states on free atoms' orbitals, made orthogonal by Löwdin's method, and our own script averages over energy, so counts and shares are approximate.", "A shell's centre is the mean energy of the middle 80% of its filled states, over all its element's atoms, and its marks are the means around their 10% and 90% points. Its count includes its share of the bonds, so a formally empty shell has one too.", "Energies are from the valence-band top, and states are counted down to −12 eV, or −17 for Cs 5p, Ge 4s, Ge 4p and Cl 3p. A shell may have gaps between its marks, so its centre is a mean and needn't be a level. Weight in a distant band can pull a mark far out, and the centre too.", "The shares of the highest filled and the lowest empty state are means over any states that are degenerate with them. Those within 0.3 eV can differ, since a flatter band nearby can outweigh that state.", "The rest of the states lies in shells that aren't named, such as most elements' outer s, or in no orbital, as between the atoms. Most metals' empty p shells aren't projected on, so their neighbours' counts and shares take in part of that weight.", "The empty d shell of Cs isn't projected on, so the other atoms' shares take in part of that weight.", "These states are calculated without spin–orbit coupling, which would split Cs 5p.", "The remaining notes are on the crystal's structure and ground state.", "r²SCAN+rVV10 puts Cu's and Ag's filled d levels too high, so such a compound's gap is typically 1 to 2 eV too narrow, and can close."], "values": {"filled_shells": {"Cs 5p": {"electrons_per_atom": 6.0, "centre_eV": -7.3, "lower_mark_eV": -7.6, "upper_mark_eV": -6.8}, "Ag 4d": {"electrons_per_atom": 9.9, "centre_eV": -1.88, "lower_mark_eV": -3.4, "upper_mark_eV": -0.5}, "Ge 4s": {"electrons_per_atom": 1.9, "centre_eV": -6.23, "lower_mark_eV": -9.6, "upper_mark_eV": -0.9}, "Ge 4p": {"electrons_per_atom": 1.5, "centre_eV": null, "lower_mark_eV": null, "upper_mark_eV": -2.8}, "Cl 3p": {"electrons_per_atom": 5.6, "centre_eV": -2.6, "lower_mark_eV": -4.2, "upper_mark_eV": -1.0}}, "shares_within_0.3_eV_of_the_valence_band_top_percent": {"Ag 4d": 49, "Cl 3p": 49, "the rest": 2}, "shares_within_0.3_eV_of_the_conduction_band_bottom_percent": {"Ge 4p": 75, "Cl 3p": 11, "the rest": 14}, "shares_of_the_highest_filled_state_percent": {"Cl 3p": 51, "Ag 4d": 48, "the rest": 1}, "shares_of_the_lowest_empty_state_percent": {"Ge 4p": 75, "Cl 3p": 9, "the rest": 16}}, "structure": {"cell": {"a": 4.185, "b": 19.269, "c": 13.759}, "sites": [["Cs", "4a", 0, 0.1102, 0], ["Cs", "4a", 0, 0.1309, 0.3921], ["Ag", "4a", 0, 0.4425, 0.2231], ["Ge", "4a", 0, 0.2075, 0.6831], ["Cl", "4a", 0, 0.0499, 0.6198], ["Cl", "4a", 0, 0.2847, 0.0583], ["Cl", "4a", 0, 0.3052, 0.3159], ["Cl", "4a", 0, 0.3299, 0.6947], ["Cl", "4a", 0, 0.4976, 0.3869]], "relaxed_in": "r²SCAN+rVV10", "starting_structure": "a calculated one from the Alexandria database"}, "ground_state": {"method": "r²SCAN+rVV10", "program": "our DFT code", "energy_above_hull_meV_per_atom": 78, "magnetic_order": "none"}, "notes_on_the_results": {"notes": ["Part of Ge 4p lies far down, among the s bands, which pull its lower mark down to −15.2 eV, and can pull its centre too, which comes out at −5.16 eV, so neither is given as a value.", "The highest energy at which Cs 5p holds most of the states is −6.92 eV, and the next band begins 2.65 eV above that."]}, "run_times": {"this_property": ["Our DFT code, r²SCAN+rVV10 single point with density of states (18 atoms, 108 k-points, 784-point k-mesh for the density of states): 5.2 min on 16 vCPUs (Intel Xeon)."]}}